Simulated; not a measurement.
{"formula": "VPdPt2", "space_group": "P4/mmm", "property": "Bader charges", "method": {"name": "r²SCAN, with Bader's analysis of the density", "program": "our DFT code", "known_error": "In our tests on over 100 crystals, our DFT code's and VASP's mean charges of an element differed by 0.01 e in the median, and by about 0.3 e at most, in perchlorates, where our DFT code's match a calculation with all the electrons."}, "notes": ["A Bader charge is not an oxidation state: in a salt it's usually smaller, and in an alloy it also counts how the atoms share the space.", "Our own script averages the atoms' charges, and gives any maximum of the density on a bond between two like atoms of a non-metal or metalloid to those atoms.", "Electrons between the atoms, as in an electride, count as an atom's unless the density has a maximum there.", "The values leave out spin–orbit coupling.", "The remaining notes are on the crystal's structure and ground state.", "r²SCAN can give a metal moments that are too large, or that the real one lacks, and can choose the wrong order."], "structure": {"cell": {"a": 3.895, "c": 3.877}, "sites": [["V", "1a", 0, 0, 0], ["Pd", "1c", 0.5, 0.5, 0], ["Pt", "2e", 0, 0.5, 0.5]], "relaxed_in": "r²SCAN", "starting_structure": "a calculated one from the Alexandria database"}, "values": {"mean_charges_e": {"V": 1.37, "Pd": -0.2, "Pt": -0.59}, "mean_basin_volumes_Å3": {"V": 9.5, "Pd": 14.7, "Pt": 17.3}}, "ground_state": {"method": "r²SCAN", "program": "our DFT code", "energy_above_hull_meV_per_atom": 15, "magnetic_order": "ferromagnetic"}, "run_times": {"this_property": ["Our DFT code, r²SCAN single point with Bader charges (4 atoms, 3,456 k-points, spin-polarised): 98 s on 4 vCPUs (AMD EPYC)."]}}